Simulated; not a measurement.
{"property": "capture of carriers at a defect's level", "host": "wurtzite AlN", "formula": "AlN", "space_group": "P6_3mc", "defect": "O on a site of N", "symbol": "O_N", "level": "(+1/0)", "series": ["Capture at the levels of O_N in wurtzite AlN", "Capture at the (+1/0) level of O_N in wurtzite AlN, alone and with a neighbouring defect", "Capture at the (+1/0) level of defects on a site of N in wurtzite AlN", "Capture at the (+1/0) level of O on an anion's site, in several hosts"], "method": "Every value is calculated by DFT, and not measured, in our plane-wave PAW DFT code. Each is under its method's name: the screened hybrid HSE06; DD-r²SCAN, which is r²SCAN with a share of 1/ε∞ = 0.236 of unscreened exact exchange; the middle-range hybrid HISS; or plain r²SCAN, whose gap is too narrow. The cell has 160 sites, on r²SCAN's lattice, with one mean-value k-point and smooth cutoffs centred on 510 eV (HSE06 and HISS) and 540 eV (DD-r²SCAN and r²SCAN). Each charge's start came from a search of many sites, shapes and spins in r²SCAN and HSE06, on an earlier build. HSE06 relaxed those starts. To find two states that a downhill path joins, one charge's structure is then given the other charge and relaxed. Each method relaxed both states at those spins, and followed each along the line through the minima, with closed shells kept unpolarised. Lower electronic states were searched for at both minima's structures, and not at the other points. The points take a looser SCF tolerance than the default, which moved a test's energy by under 0.2 meV. Where the carrier leaves its orbital on the defect, the difference of the two curves is extended as a straight line. Levels have Kumagai and Oba's correction (Phys. Rev. B 89, 195205), and count from that method's own band edges. The ions beyond the cell are added, as a second vibration that a point charge displaces, to the relaxation energies, Huang–Rhys factors, light, barriers and cross-sections. Cross-sections follow Alkauskas, Yan and Van de Walle (Phys. Rev. B 90, 075202), on each method's anharmonic curves. All take HSE06's electron–phonon coupling with the bands within 26 meV of the edge, uncorrected for the cell's charge, and a point charge's Sommerfeld factor at HSE06's harmonic mean mass. That analysis is by our own code. There is no spin–orbit coupling, dispersion term, vibrational entropy or narrowing of the gap by vibrations.", "lab_check": {"result": "This kind missed most of the marks that were set before it was compared with measurements. Only its levels passed. The figures are HSE06's, mostly for Si, Ge and GaN, and no gate oxide or silicon nitride was checked.", "levels": "Passed in HSE06 and DD-r²SCAN, and missed in the other two. 55 of 57 were found, and missed by 0.13 eV on average (10% of the gap), and by up to 0.67. DD-r²SCAN's missed by 0.13, HISS's by 0.18 and r²SCAN's by 0.28. Differences within a host missed by 0.14 eV, which is 90% of their mean size, though those over 0.2 eV had the right sign in 93% of pairs. The only three in oxides (Ga₂O₃ and ZnO) were all about 0.4 eV too shallow (34 to 71% of their depth). HSE06's gaps of GaN and AlN are 8% too narrow, and the other hybrids' 5 to 16% too wide. Oxides' gaps may be further off.", "relaxation_energies": "Missed. 20 were too large by 0.17 eV on average (53% of the measured mean), as an offset and not a factor, and the other hybrids' were larger still. In GaN about 0.07 eV of that comes from how the measured ones are defined. Changes within a host were good to 28%, and those over 0.1 eV had the right sign in 96% of pairs. Ten phonon energies were 37% too low, largely as they leave out the ions beyond the cell.", "light": "Missed. All 16 energies were too low, by 0.45 eV on average (17%; DD-r²SCAN's missed by 12% and HISS's by 11%) and by up to 1.3 in ZnO, though changes over 0.2 eV within a host all had the right sign. Ten widths in GaN were within 11% on average, but their order was unreliable.", "cross_sections": "Missed badly. 30 of 44 got a value. The 16 that release under three times their relaxation energy were off by a median factor of 10, and by up to 10⁵. The other 14 were off by a median factor of about 6,000, and by up to 10¹⁰ or more, nearly all too low, as were all 7 at attractive centres.", "barriers": "Missed. The cross-sections' own had a value for only 11, which missed by 0.02 eV on average, or as much as their size. Of the 16 classical barriers on the curves, 8 were under 0.1 eV, and the rest were 0.12 to 2.3 eV. So a high barrier or a small cross-section here doesn't show that the real capture is slow."}, "known_error": "A random sample, of 69 levels of 25 defects, was repeated in HSE06 in a cell about twice as large, at one k-point. In gaps over 2 eV the levels moved by 0.3% of the gap on average, the relaxation energies by 1.5% of their mean and the barriers by 5% of theirs. In narrower gaps those were 1.3%, 7% and 27%, the last mostly in a few cases. Cross-sections typically moved under twofold, but at worst by over 10⁵ (in Ge). By the later, fuller set of those repeats, about one in nine distances between the minima, and one in seven Huang–Rhys factors, moved by 10% or more. Searching 26 crossings in all coordinates changed their barriers by about 20% of their mean, and lowered 5 by over 0.1 eV. In a small cell, VASP's HSE06 repeated 172 sums of the two relaxation energies to 0.3% of their mean in the wider gaps, and to 0.5% in the narrower. In one more it ended in another electronic state, and was 55% higher. A barrier that rests on an extended curve is rough. Searching 61 defects again, with three times the random moves, found a lower state at 7 of their 183 stable charges (4%).", "definitions": "Q is the mass-weighted distance along the straight line from the higher charge's minimum (x = 0) to the lower's (x = 1). A charge's relaxation energy is its energy at the other's structure above its own minimum. Its phonon energy is from the cell's curvature along Q about that minimum, and its Huang–Rhys factor counts the phonons in its relaxation. A barrier on the curves is the least classical energy at which the two states meet, with the carrier at its band's edge. Tunnelling or a crossing off the line can make a real activation energy far lower, and a repulsive centre's field adds to it. Marcus's is (released − λ)²/4λ, for the mean relaxation energy λ, where the two are within twofold. A capture is inverted if it releases more than the final charge's relaxation energy. Light's energies are vertical ones, between the level and that band's edge. They're given where they lie in the gap and both charges keep the carrier on the defect, and don't show that it glows. A width is at half height, for a Gaussian. It takes one vibration along the line for all those in the cell, and so is narrower than they would give wherever soft and stiff ones both take part. A cross-section is for direct capture by many phonons alone, into one final structure, and is the coefficient over √(3kT/m), with the density-of-states mass. It leaves out capture through excited or hydrogen-like states, other vibrations, Auger capture and light, so a real one can be far larger. The carrier is taken to be in its band, though many oxides trap holes by themselves. A host's atom between the sites, with an empty site beside it, has sometimes just swung aside by about 1 Å, with its bonds whole. A small v is a vacancy.", "notes_with_values_in_HSE06_unless_they_name_another_method": ["Some of these results are doubtful; see the notes after them."], "band_gap_eV": {"HSE06": 5.59, "DD-r²SCAN": 6.65, "HISS": 6.62, "r²SCAN": 4.91}, "level_above_valence_band_eV": {"HSE06": 5.31, "DD-r²SCAN": 5.84, "HISS": 5.94, "r²SCAN": 4.7}, "distance_between_the_minima_u½Å": {"HSE06": 1.93, "DD-r²SCAN": 1.98, "HISS": 1.98, "r²SCAN": 1.96}, "longest_move_of_an_atom_Å": {"HSE06": 0.24, "DD-r²SCAN": 0.24, "HISS": 0.24, "r²SCAN": 0.23}, "part_of_each_relaxation_energy_from_ions_beyond_the_cell_eV": 0.2, "states": [{"charge": 1, "net_spin_μB": 0, "structure_in_HSE06": "One O lies on a 4-fold site of N, with 4 Al at 1.95 to 1.98 Å.", "relaxation_energy_eV": {"HSE06": 1.57, "DD-r²SCAN": 1.72, "HISS": 1.77, "r²SCAN": 1.59}, "phonon_energy_meV": {"HSE06": 55, "DD-r²SCAN": 57, "HISS": 58, "r²SCAN": 55}, "Huang_Rhys_factor": {"HSE06": 26.0, "DD-r²SCAN": 28.0, "HISS": 29.0, "r²SCAN": 27.0}}, {"charge": 0, "net_spin_μB": 1, "structure_in_HSE06": "One O lies on a 4-fold site of N, with 4 Al at 1.85 to 2.03 Å.", "relaxation_is_a_rough_one_from_an_extended_curve_in": "HSE06, DD-r²SCAN, HISS and r²SCAN", "relaxation_energy_eV": {"HSE06": 1.11, "DD-r²SCAN": 1.41, "HISS": 1.46, "r²SCAN": 1.16}, "phonon_energy_meV": {"HSE06": 51, "DD-r²SCAN": 55, "HISS": 56, "r²SCAN": 51}, "Huang_Rhys_factor": {"HSE06": 20.0, "DD-r²SCAN": 24.0, "HISS": 24.0, "r²SCAN": 21.0}}], "electron_capture": {"reaction": "O_N(+1) + e⁻ → O_N(0)", "centre": "attractive", "energy_released_eV": {"HSE06": 0.28, "DD-r²SCAN": 0.81, "HISS": 0.68, "r²SCAN": 0.21}, "barrier_rests_on_an_extended_curve_in": "HSE06, DD-r²SCAN, HISS and r²SCAN", "barrier_on_the_curves_eV": {"DD-r²SCAN": 0.07}, "Marcus's_barrier_eV": {"HSE06": 0.21, "DD-r²SCAN": 0.09, "HISS": 0.13, "r²SCAN": 0.25}, "absorbed_light_that_frees_the_carrier_eV": {"HSE06": 1.85, "DD-r²SCAN": 2.53, "HISS": 2.45, "r²SCAN": 1.8}, "doubts_on_the_cross_section": "A value over 1.4e-13 cm² passes what s-wave scattering allows at 300 K, so it only shows that the capture is very fast.", "direct_multiphonon_cross_section_at_300_K_cm²": {"HSE06": 1.2e-14, "DD-r²SCAN": 5e-13, "HISS": 1.2e-13, "r²SCAN": 2e-15}, "its_range_among_the_hybrids_in_decades": 1.6, "in_HSE06": {"coupling_eV_per_u½Å": 0.35, "coupling_taken_at": "O_N(0)", "Sommerfeld_factor_at_300_K": 11.0, "coefficient_at_300_K_cm³_per_s": 2.6e-07, "cross_section_cm²": {"150 K": 4.3e-15, "450 K": 2.8e-14}, "its_activation_energy_near_300_K_eV": 0.06}}, "hole_capture": {"reaction": "O_N(0) + h⁺ → O_N(+1)", "centre": "neutral", "energy_released_eV": {"HSE06": 5.31, "DD-r²SCAN": 5.84, "HISS": 5.94, "r²SCAN": 4.7}, "barrier_on_the_curves_eV": {"HSE06": "over 2.5", "DD-r²SCAN": "over 2.5", "HISS": "over 2.5"}, "Marcus's_barrier_eV": {"HSE06": "over 2.5", "DD-r²SCAN": "over 2.5", "HISS": "over 2.5", "r²SCAN": 2.0}, "emitted_light_eV": {"HSE06": 3.74, "DD-r²SCAN": 4.12, "HISS": 4.17, "r²SCAN": 3.11}, "its_width_at_0_K_eV": {"HSE06": 0.76, "DD-r²SCAN": 0.79, "HISS": 0.8, "r²SCAN": 0.76}, "doubts_on_the_cross_section": "In HSE06 the capture releases over three times its relaxation energy, where one vibration gives far too little, and other routes usually take over.", "direct_multiphonon_cross_section_at_300_K_cm²": {"HSE06": "under 1e-24", "DD-r²SCAN": "under 1e-24", "HISS": "under 1e-24", "r²SCAN": "under 1e-24"}, "in_HSE06": {"coupling_eV_per_u½Å": 0.022, "coupling_taken_at": "O_N(0)", "Sommerfeld_factor_at_300_K": 1.0}}, "agreement_between_methods": {"the_level_lies": {"in the gap's upper half": "HSE06, DD-r²SCAN, HISS and r²SCAN"}, "the_lower_barrier_on_the_curves_is": {"the electron's": "HSE06, DD-r²SCAN, HISS and r²SCAN"}, "the_electron's_capture_is": {"not inverted": "HSE06, DD-r²SCAN, HISS and r²SCAN"}, "the_hole's_capture_is": {"inverted": "HSE06, DD-r²SCAN, HISS and r²SCAN"}, "range_of_λ_among_the_hybrids_as_percent_of_its_mean": 18}, "atoms_in_HSE06": {"orbital_that_takes_the_carrier": "By Löwdin's projections at x = 0.5 and one k-point, which can make like atoms differ, it has 16% on Al1 (mostly p), 16% on Al3 (mostly p) and 10% on O1 (mostly s), and 11% on the half of the atoms that is furthest from the defect.", "columns": "atom | place at x = 0, in Å from the defect's middle | move to x = 1, in Å | moments at x = 0 and 1, in μB | Bader charges likewise", "nearest_atoms": ["O1 | 0.00 0.00 0.00 | 0.16 0.10 -0.14 | 0.00 0.10 | -1.79 -1.86", "Al1 | -1.60 0.93 0.62 | 0.03 -0.16 0.04 | 0.00 0.18 | 2.49 2.25", "Al2 | 1.60 0.93 0.62 | 0.03 0.02 -0.03 | 0.00 0.01 | 2.49 2.50", "Al3 | 0.00 -1.85 0.62 | -0.12 0.10 0.04 | 0.00 0.18 | 2.49 2.25", "Al4 | 0.00 0.00 -1.98 | 0.03 0.02 -0.03 | 0.00 0.01 | 2.49 2.50", "N1 | -1.54 0.89 2.48 | -0.03 0.03 0.07 | 0.00 0.05 | -2.48 -2.51", "N2 | 1.55 -2.67 0.01 | -0.06 0.04 0.03 | 0.00 0.00 | -2.48 -2.47", "N3 | -1.55 -2.67 0.01 | -0.02 -0.07 -0.04 | 0.00 0.06 | -2.48 -2.53", "N4 | -1.54 2.68 0.01 | 0.01 -0.07 0.03 | 0.00 0.00 | -2.48 -2.47", "N5 | -3.09 -0.01 0.01 | -0.07 0.02 -0.03 | 0.00 0.06 | -2.48 -2.53", "Al5 | -3.12 -1.80 0.61 | 0.06 0.04 0.01 | 0.00 0.07 | 2.48 2.48"]}, "curves_in_HSE06": {"columns": "x | Q in u½Å | the cell's energy in eV above its own minimum, of O_N(+1) | of O_N(0). Brackets mark a point that the curve leaves out, as one charge's electrons are changing their state there or before it, and a dash one that wasn't obtained.", "points": ["-1.38 | -2.68 | 2.597 | (3.084)", "-1.01 | -1.96 | 1.398 | (1.908)", "-0.66 | -1.28 | 0.599 | (1.119)", "-0.32 | -0.62 | 0.140 | (0.651)", "0.00 | 0.00 | 0.000 | (0.453)", "0.25 | 0.48 | 0.086 | (0.371)", "0.50 | 0.97 | 0.344 | 0.222", "0.75 | 1.45 | 0.773 | 0.066", "1.00 | 1.93 | 1.369 | 0.000", "1.38 | 2.66 | 2.573 | 0.179", "1.68 | 3.25 | 3.805 | 0.612", "2.02 | 3.90 | 5.398 | 1.405", "2.37 | 4.59 | 7.310 | 2.600"]}, "host_crystal": {"primitive_cell_Å": ["3.1071 0.0000 0.0000", "-1.5536 2.6908 0.0000", "0.0000 0.0000 4.9789"], "supercell_matrix": [[-4, 0, 0], [1, -2, 2], [2, 5, 0]], "nearest_image_Å": 12.4, "means_over_directions_in_r²SCAN": {"optical_permittivity": 4.24, "static_permittivity": 8.23, "mean_longitudinal_optical_phonon_meV": 113}, "masses_of_one_band_and_valley_in_HSE06": {"electron": {"density_of_states": 0.3, "harmonic_mean": 0.3}, "hole": {"density_of_states": 1.6, "harmonic_mean": 0.64}}}, "notes_on_the_results": {"notes_with_values_in_HSE06_unless_they_name_another_method": ["O_N(0) is never the lowest charge (a negative U), by at least 0.18 eV: +1 and -1 are equal at 5.13 eV from the valence band's edge."]}, "run_times": ["HSE06 relaxation and search for lower electronic states in our DFT code, 2 runs (160 atoms): 22 to 26 s each on one H200.", "HSE06 relaxation and search for lower electronic states in our DFT code (160 atoms): 18 s on one H100.", "HSE06 in our DFT code: both charges' relaxations, the points of both curves, and the searches for lower electronic states (160 atoms): 131 s on one H100.", "HSE06 relaxation of the perfect supercell, and band edges in the primitive cell, in our DFT code (160 atoms): 10 s on one H200.", "HSE06 electron–phonon couplings with the band edges in our DFT code (160 atoms): 91 s on one H100.", "DD-r²SCAN in our DFT code: both charges' relaxations, the points of both curves, and the searches for lower electronic states (160 atoms): 158 s on one H100.", "DD-r²SCAN relaxation of the perfect supercell, and band edges in the primitive cell, in our DFT code (160 atoms): 15 s on one H200.", "HISS in our DFT code: both charges' relaxations, the points of both curves, and the searches for lower electronic states (160 atoms): 150 s on one H100.", "HISS relaxation of the perfect supercell, and band edges in the primitive cell, in our DFT code (160 atoms): 26 s on one H200.", "r²SCAN in our DFT code: both charges' relaxations, the points of both curves, and the searches for lower electronic states (160 atoms): 480 s on 32 vCPUs (AMD EPYC 9755).", "r²SCAN relaxation of the perfect supercell, and band edges in the primitive cell, in our DFT code (160 atoms): 20 s on one H200."]}